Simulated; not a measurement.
{"formula": "BaGeTeO6", "space_group": "P312", "property": "point defect", "of": {"defect": "Sb on Te's site"}, "method": {"name": "r²SCAN supercell at one k-point, searched from several starting structures in PBEsol, relaxed in VASP, given its energies by single points in our DFT code, corrected for its size, and set against HSE06's band edges", "program": "VASP 6.6.1 for the supercells' structures, with our DFT code for their energies, our DFT code for the band edges and the permittivity, and pydefect 0.10.1 for the correction", "known_error": "Twenty-four acceptors' levels were 0.26 eV from measured ones on average, and mostly too deep, and localised holes were up to 0.8 eV too deep; formation energies were 0.5 eV off for Schottky and Frenkel pairs, nearly all in halides, and a like calculation of neutral oxygen vacancies was 0.8 eV off. All those tests but the oxygen vacancies' had VASP's energies for the supercells, and not our DFT code's. The cells weren't relaxed again in our DFT code, which would usually change the energies only slightly. A capture's relaxation and emission peak are more sensitive to that."}, "notes": ["Charges from +1 to −1 were calculated, in a supercell of 72 atoms whose images lie 10.2 Å apart. There, at one mean-value k-point, away from Γ, VASP relaxed eleven defect structures with PBEsol, and then, with r²SCAN, the best at each charge that the defect held. A relaxation stops, often at its first step in the second functional, once it is predicted to gain under 4 meV more in the first or 8 meV in the second, and that gain is counted. One that runs out of steps may have up to 50 meV left. The size correction (after Kumagai and Oba) uses a static permittivity of 7.8 to 10.6 by axis.", "The remaining notes are on the crystal's structure and ground state.", "The gap in r²SCAN is typically 20 to 30% too narrow, by our tests."], "caution": "Some of these results are doubtful; see the notes after them.", "structure": {"cell": {"a": 5.11, "c": 5.848}, "sites": [["Ba", "1a", 0, 0, 0], ["Ge", "1d", "1/3", "2/3", 0.5], ["Te", "1f", "2/3", "1/3", 0.5], ["O", "6l", 0.0039, 0.3885, 0.6856]], "relaxed_in": "r²SCAN", "starting_structure": "a calculated one, made by putting other elements into a structure from the Materials Project or the Crystallography Open Database and relaxing it with the learned potential PET-OMat"}, "values": {"host_band_gap_eV": 5.03, "stable_charges": [0, -1], "further_charges_may_be_stable": true, "transition_levels": [{"charges": "0/-1", "above_valence_band_eV": 1.82, "below_conduction_band_eV": 3.21, "kind": "hole localised at the defect"}], "formation_energy_with_fermi_level_at_valence_band_top_eV": {"+1": null, "0": 1.66, "-1": 3.48}, "formation_energy_with_fermi_level_in_mid_gap_eV": 0.97, "growth_for_these_energies": {"favours_the_defect": "most", "chemical_potentials_from_elements_at_0_K_eV": {"Sb": -3.14, "Te": -1.83}, "in_equilibrium_with": ["O₂ gas at 1000 K and 1 bar", "solid BaGe₄O₉ from the Materials Project", "solid BaGeO₃ from OQMD", "solid BaSb₂O₆ from the Materials Project"]}, "unpaired_electrons": {"0": 1, "-1": 0}, "capture_of_a_carrier": {"charge_before": 0, "captures": "electron", "zero_phonon_line_eV": 3.21, "relaxation_energy_eV": 1.64, "mean_phonon_energy_meV": 62, "huang_rhys_factor": 26.6, "classical_barrier_to_nonradiative_capture_eV": 0.37, "emission_peak_if_radiative_eV": 1.56, "emission_width_at_300_K_eV": 0.82}}, "ground_state": {"method": "r²SCAN", "program": "our DFT code", "energy_above_hull_meV_per_atom": 0, "magnetic_order": "none"}, "notes_on_the_results": {"notes": ["Aligned by the mean electrostatic potential, HSE06's valence-band top lies 0.80 eV below r²SCAN's, and its conduction-band bottom 0.33 eV above r²SCAN's, whose gap is 3.89 eV with the supercell's settings. These values leave out spin–orbit coupling, which hardly changes the ground state's gap. Unless it is said below, a deep level stays put while those edges move, so its depth changes by that edge's shift.", "The formation energies and levels are from single points in our DFT code with r²SCAN, at the same k-point, on the structures that VASP relaxed: the perfect cell's and the defect's at charges of +1, 0 and −1, and also as the trapped hole distorts it. The elements' energies are our DFT code's too, as the chemical potentials are. The structures, the spins, the orbitals that decide which states count and the relaxation that follows a capture are VASP's. So are r²SCAN's own gap and band edges above, and the energy by which the perfect crystal traps a carrier, which therefore compares only roughly with the energies here.", "At the level (0/−1) the hole is localised on a pair of O that were 2.50 Å apart. Its energy is taken from the orbital that it empties, in the distorted cell with that orbital filled, since r²SCAN would spread it out, and moves with the valence-band top from r²SCAN to HSE06. It isn't known whether the defect can turn positive, since no starting structure put a second hole into the first one's distortion.", "At a charge of −1, it has 6 O at 1.98 Å, where Te had 6 O at 1.93 Å. At a charge of 0 the defect has the localised hole. It is shared by two O, which close from 2.50 to 2.22 Å and hold 45% of its orbital each.", "At a charge of +1 it or the atoms near it can rearrange, but the best such structure that was found didn't come out stable: it has 6 O at 1.91 to 2.07 Å, where Te had 6 O at 1.93 Å, and lies 0.4 Å off the site, and two O have formed a bond of 1.57 Å.", "At a charge of 0 the defect can capture an electron from the conduction-band bottom, which frees 3.21 eV. The atoms then move, by 2.9 amu^½ Å in mass-weighted distance, and give 1.64 eV to phonons, so the emission peaks at 1.56 eV. Of that relaxation, 0.40 eV is the correction for the cell's size, mostly for the ions' polarisation beyond it. The motion and its forces are only those within the cell. By the forces that set off that motion, the phonons' mean energy is 62 meV, and so the Huang–Rhys factor is 27. That makes the band 0.75 eV wide at half its height in the cold, and 0.82 eV at 300 K. The two states' parabolas cross 0.37 eV up, which is the classical barrier to capture without light. Any error in HSE06's gap passes into these energies. Stiff modes rule the phonons' mean energy, so the Huang–Rhys factor is a lower bound. The electron is taken from its band's edge, though by this method it first traps itself in this crystal, by 0.48 eV, which would lower the zero-phonon line by as much. In our tests in GaN, this method's emission peaks were 0.15 to 0.9 eV too low.", "By this method a hole also traps itself in the perfect crystal, by 0.95 eV, so no more than the rest of its depth binds it to the defect.", "O₂ is taken as no richer than at 1000 K and 1 bar, and all else is at 0 K. With the Fermi level less than 1.54 eV below the conduction-band bottom its energy is below zero, so it would form until it had pushed the Fermi level back.", "Only the nearest neighbours are listed, so longer bonds may be left out. HSE06 often makes so wide a gap too narrow, by a few tenths of an eV or, in the widest, by over 2 eV, so levels may lie further from one edge or both than is given, and one just inside the true gap may be missed. The edges' error also passes into the formation energies of charged states, and of those with a shallow or localised carrier.", "Another form of this crystal is 3 meV per atom lower, so this one may be unstable to a distortion that this supercell can't hold.", "With two or more holes, this defect may have a lower structure than the search found, since two O atoms can then bond, and not every pair was tried. So the values that this is likeliest to change aren't given, and the others are for the structures that were found."]}, "run_times": {"this_property": ["Our DFT code, r²SCAN single point (9 atoms, 81 k-points): 8 s on 4 vCPUs (Intel Xeon).", "Our DFT code, HSE06 single point with band energies (9 atoms, 4×4×4 k-mesh, bands at 1 k-point): 23 s on 16 vCPUs (AMD EPYC).", "Our DFT code, r²SCAN single point with band energies (9 atoms, 180 k-points, bands at 4 k-points): 15 s on 4 vCPUs (AMD EPYC).", "Our DFT code, r²SCAN DFPT Γ-point phonons, permittivity and Born charges with their ground state (9 atoms, 81 k-points, further k-points of its own for the field's response): 20 s on 16 vCPUs (AMD EPYC).", "pydefect, finite-size charge corrections, 19 runs: 2 to 3 s each on 4 vCPUs, summing to 42 s.", "Our DFT code, r²SCAN single point, 5 runs (72 atoms, 1 k-point): from 24 s (charged cell) to 62 s (spin-polarised) on 4 vCPUs (Intel Xeon), summing to 2.9 min.", "Our DFT code, r²SCAN single point with band energies (9 atoms, 180 k-points, bands at 18 k-points): 19 s on 4 vCPUs (Intel Xeon).", "Its runs, timed or not, include those on the perfect crystal, and any on an element, but not those behind its hull of competing phases."]}}